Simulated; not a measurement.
{"formula": "CuCo5O8", "space_group": "R-3m", "property": "Bader charges", "method": {"name": "r²SCAN+U (U = 2.3 eV on Co), with Bader's analysis of the density", "program": "our DFT code", "known_error": "In our tests on over 100 crystals, our DFT code's and VASP's mean charges of an element differed by 0.01 e in the median, and by about 0.3 e at most, in perchlorates, where our DFT code's match a calculation with all the electrons."}, "notes": ["Sites are numbered by element in the order of the structure's list, and are given only where an element's atoms differ by 0.05 e or more.", "A Bader charge is not an oxidation state: in a salt it's usually smaller, and in an alloy it also counts how the atoms share the space.", "Our own script averages the atoms' charges, and gives any maximum of the density on a bond between two like atoms of a non-metal or metalloid to those atoms.", "The remaining notes are on the crystal's structure and ground state.", "r²SCAN binds monovalent Cu in oxides too weakly against divalent Cu and the metal, by about 0.1 eV for each Cu atom in our test against measurement. So it makes Cu₂O unstable against CuO and Cu, though the real one is stable.", "r²SCAN+U can choose the wrong magnetic order, or give one to a crystal that really has none."], "caution": "The crystal's structure or ground state is in some doubt; see the notes after the results.", "values": {"mean_charges_e": {"Cu": 1.42, "Co": 1.46, "O": -1.09}, "charges_of_unlike_sites_e": {"Co1": 1.39, "Co2": 1.51}, "mean_basin_volumes_Å3": {"Cu": 7.5, "Co": 8.6, "O": 10.4}}, "structure": {"cell": {"a": 5.727, "c": 14.156}, "sites": [["Cu", "3a", 0, 0, 0], ["Co", "6c", 0, 0, 0.3753], ["Co", "9d", 0.5, 0, 0.5], ["O", "6c", 0, 0, 0.2364], ["O", "18h", 0.1509, 0.8491, 0.0909]], "relaxed_in": "r²SCAN+U (U = 2.3 eV on Co)", "starting_structure": "a calculated one from the Materials Project"}, "ground_state": {"method": "r²SCAN+U", "program": "our DFT code", "energy_above_hull_meV_per_atom": 8, "magnetic_order": "antiferromagnetic"}, "notes_on_the_results": {"notes": ["The remaining notes are on the crystal's structure and ground state.", "The crystal's relaxation began in space group C2/m with 28 atoms in the primitive cell, and ended within 0.03 Å of the higher symmetry of space group R-3m.", "One compound that might be among its lowest competing phases, Cu₅Co₁₉O₃₂ (structure by analogy, space group R3m, with 56 atoms in its primitive cell), went uncalculated, so the energy above the hull may be too low.", "The crystal has moments on Cu, which has no U, and in our tests on such compounds the gap in r²SCAN+U was typically a third of HSE06's."]}, "run_times": {"this_property": ["Our DFT code, r²SCAN+U single point with Bader charges (28 atoms, 196 k-points, spin-polarised): 45 s on 16 vCPUs (AMD EPYC)."]}}